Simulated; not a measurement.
{"step": "Co(CH2CHCH2)(CO)2* → Co(CH2CHCH2)(CO)* + CO*", "face": "CoAl(110)", "about": "Part of a network of reactions for the thermal atomic layer deposition of CoAl on itself. The slab was cut from the crystal at rev-vdW-DF2's lattice (a = 2.839 Å), and is 6.2 Å thick, with its lowest 50% of atoms held and Al and Co outermost. It's the face that NiAl and RhAl have lowest in rev-vdW-DF2, and its surface energy is 5% above that of CoAl's own lowest, (210), at the middle of the film's range of chemical potentials. In rev-vdW-DF2's tests of this slab with Cl, CO and an adatom, a finer k-mesh than the energies' moved an energy of adsorption by up to 0.02 eV (0.8%), a wider cell (where the site was the same) by 0.006 eV (0.3%), and more held layers by 0.04 eV (1.9%), where the percentages are of those energies' mean size. The clean slab has no moment in rev-vdW-DF2, but r²SCAN+rVV10 has a magnetic state that is 41 meV an atom lower, which isn't used.", "method": "Plane-wave PAW DFT in our DFT code. rev-vdW-DF2 made the structures and vibrations, from starts that learned potentials proposed, and r²SCAN+rVV10, optB88-vdW and RPBE are single points on those structures. optB88-vdW is close kin to rev-vdW-DF2, so their agreement shows little, and RPBE has no dispersion, so it binds large fragments too weakly. A star marks what is adsorbed. Each fragment is alone in its cell on a clean face, where a film that grows is crowded and rough. Energies are electronic, with no zero-point energy unless they say so. The slab is Al32Co32, with its lowest 32 atoms held, in a cell of 0.91 nm² by 22.5 Å, with a dipole correction. Its k-mesh is 2×2 shifted for structures and 3×3 shifted for energies, which are extrapolated from a Gaussian smearing of 0.2 eV. Each energy had a search for lower electronic states. rev-vdW-DF2's also tested for a magnet, and the other methods have spin only where it found one. Wavenumbers are with the slab held still, so by the reduced mass the stretch of a bond to one of its atoms is too low, by up to about half where that atom is much the lighter. Reactants and products are each at their lowest found, and apart, from runs that aren't among those timed here. Atoms count as bonded within 1.22 times the sum of their covalent radii plus 0.1 Å, and hollows of different stacking aren't told apart.", "search": "The learned potential PET-MAD began 18 scans and 40 guesses with the bonds half made, and refined the lowest, which it also tried at 24 other places. Another learned potential climbed from 32 copies of the lowest tops. DFT tried 3 of the lowest paths, and a lower one may exist. Moves between sites and conformers are taken to be faster than the step. One calculator jumped between all these structures, which is the likely cause of any warning on its trajectory's energy.", "known_errors": ["Against 15 barriers of small molecules on Ru, Rh, Ir and NiAl, derived from measurements (three are those of functionals that match molecular beams, one of them RPBE), the mean absolute error was 0.41 eV (46% of the mean size) in rev-vdW-DF2, 0.50 (55%) in r²SCAN+rVV10, 0.35 (39%) in optB88-vdW and 0.16 (18%) in RPBE. On average rev-vdW-DF2 put the 7 from the gas 0.56 eV (77%) too low, the 5 splittings on the surface 0.29 eV (31%) too low and the 3 recombinations 0.28 eV (22%) too high. In rev-vdW-DF2, 29 differences between them of over 0.2 eV (0.87 on average) were 58% off, and 86% had the right sign. So rev-vdW-DF2 missed our pass mark (0.2 eV and 25%, with differences under 50% off and 85% right in sign). RPBE met it. Trends between faces are barely tested. No measured case had a halogen, a precursor or a large ligand, or was on Mo or a silicide.", "In all 26 whole reactions that were checked against tabulated enthalpies (of metal halides, carbonyls and RuO₄), all four methods put the way from the gaseous precursor to the film too far uphill, by a mean 1.6 to 1.9 eV a molecule (47% to 57% of the mean size). Their spread doesn't show this error, and how it's shared among the steps is unknown.", "A random 162 steps were searched again on PET-MAD alone, about three times as hard and from another seed. In rev-vdW-DF2 its top was over 0.1 eV lower (about 14% of a typical barrier) in 24, and that much higher in 11. Only 10 of the lower ones were converged saddles that lead to the products, and those were at most 0.5 eV lower.", "As a test of the program alone, VASP made r²SCAN+rVV10 single points on the same structures for 1099 steps of smaller fragments without spin. Its barriers differed from our DFT code's by a mean 0.004 eV (0.6% of their mean size), and by at most 0.03."], "outcome": "The top is a saddle that was converged on DFT's forces, with a negative curvature along its mode. DFT relaxations from its two sides gave the structures before and after it. Those could stop at 0.05 eV/Å, so either may be a shelf and no true minimum.", "top_above_the_reactants_eV": {"optB88-vdW": 0.3, "RPBE": 0.24}, "reaction_energy_eV": {"rev-vdW-DF2": -0.25, "r²SCAN+rVV10": -0.37, "optB88-vdW": -0.19, "RPBE": -0.04, "range": "0.33 eV, 155% of their mean size (0.18 eV without RPBE)", "signs": "agree"}, "rates": {"about": "By transition-state theory, at kT/h over the highest in free energy of the top and the two sides, with no tunnelling, diffusion or count of equivalent paths. Where two fragments meet, a constant is per site, and is to be multiplied by both coverages. The adsorbate's atoms vibrate harmonically on a rigid slab, with imaginary modes and those under 50 cm⁻¹ raised to that, which understates the entropy of what is loosely bound.", "°C": [200, 300, 400], "forward": {"rev-vdW-DF2_zero_point_change_to_the_top_eV": -0.03, "rev-vdW-DF2_prefactor_over_the_top_at_300_°C_per_s": "1.2e+13", "log10_rate_constant_per_s": {"rev-vdW-DF2": [9.9, 10.5, 10.9], "r²SCAN+rVV10": [9.9, 10.5, 10.9], "optB88-vdW": [10.1, 10.7, 11.1], "RPBE": [10.8, 11.2, 11.5], "range": [0.9, 0.7, 0.6], "range_without_RPBE": [0.2, 0.2, 0.2]}}, "backward": {"rev-vdW-DF2_zero_point_change_to_the_top_eV": -0.07, "rev-vdW-DF2_prefactor_over_the_top_at_300_°C_per_s": "2.9e+13", "log10_rate_constant_per_s": {"rev-vdW-DF2": [8.0, 9.0, 9.8], "r²SCAN+rVV10": [6.7, 8.0, 8.9], "optB88-vdW": [8.8, 9.7, 10.3], "RPBE": [11.1, 11.6, 11.9], "range": [4.4, 3.6, 3.0], "range_without_RPBE": [2.1, 1.7, 1.4]}}}, "in_rev-vdW-DF2": {"apart": {"Co(CH2CHCH2)(CO)2*": "Co to 1 Al and 2 Co; C to 1 Al and 2 Co; C to 1 Co (×2)", "Co(CH2CHCH2)(CO)*": "Co to 2 Al and 2 Co; C to 1 Co (×3); C to 1 Al and 2 Co", "CO*": "C to 1 Co"}, "along_the_path": {"before": {"eV_against_the_top_on_the_structures_mesh": -0.21, "parting_Co1–O13_Å": 2.08, "bonded": "Co to 2 Al and 2 Co; C to 1 Al and 2 Co; H to 1 Co; C to 1 Co; C to 2 Al and 2 Co"}, "top": {"eV_against_the_top_on_the_structures_mesh": 0.0, "parting_Co1–O13_Å": 2.96, "bonded": "Co to 2 Al and 2 Co; C to 1 Al and 2 Co; C to 1 Co; C to 2 Co"}, "after": {"eV_against_the_top_on_the_structures_mesh": -0.15, "parting_Co1–O13_Å": 4.24, "bonded": "Co to 2 Al and 2 Co; C to 1 Al and 2 Co; C to 1 Co (×2)"}}, "at_the_top": {"bonds_to_the_slab_Å": {"Co1–Co(s)": [2.41, 2.46], "Co1–Al(s)": [2.43, 2.97], "C7–Co(s)": [2.13, 2.26], "C7–Al(s)": [2.24], "C10–Co(s)": [1.81], "C12–Co(s)": [1.75, 2.32]}, "own_bonds_Å": {"Co1–C2": 2.05, "Co1–C5": 2.12, "C2–C5": 1.4, "C5–C7": 1.5, "C7–H8": 1.14, "Co1–C10": 1.92, "C10–O11": 1.19, "C12–O13": 1.19}, "bader_charge_e": -1.57, "bader_charges_e": {"Co1": 0.13, "C2": -0.14, "C5": -0.14, "C7": -0.54, "C10": 0.61, "O11": -1.11, "C12": 0.53, "O13": -1.13}, "work_function_eV": {"clean": 5.0, "with_it": 4.74}, "d_band_centre_of_the_bonded_atoms_when_clean_eV": -0.72, "moment_of_the_cell_μB": 1.78, "largest_move_of_a_slab_atom_Å": 0.18, "wavenumbers_cm-1": "115i 54 74 97 111 146 165 210 218 225 229 275 304 362 392 401 404 431 435 446 505 660 847 878 901 999 1072 1138 1230 1245 1365 1472 1738 1775 2527 2688 3009 3013 3099", "structure_Å": "Co1 0.00 0.00 1.77; C2 0.77 -1.13 3.29; H3 0.37 -2.14 3.32; H4 0.57 -0.51 4.18; C5 1.85 -0.79 2.46; H6 2.37 0.15 2.68; C7 2.62 -1.70 1.56; H8 3.72 -1.44 1.70; H9 2.51 -2.78 1.86; C10 -1.57 -1.11 1.71; O11 -2.21 -1.39 2.68; C12 1.55 2.83 1.40; O13 1.36 2.52 2.53; Al(s) 1.30 -0.89 -0.08; Al(s) -1.95 1.41 0.02; Co(s) -1.22 -0.99 -0.06; Co(s) 0.52 1.44 -0.14; Co(s) 3.76 -1.04 -0.12; Co(s) 2.20 -3.16 -0.11; Co(s) 2.06 3.58 -0.10"}}, "doubts": ["Some of these results are doubtful; see the notes after them."], "notes_on_the_results": {"doubts": ["Co(CH2CHCH2)(CO)2* has a moment, but r²SCAN+rVV10 would make the whole slab a magnet. So that method ran without spin, and its energy includes rev-vdW-DF2's change with spin, of -0.03 eV.", "The top has a moment, but r²SCAN+rVV10 would make the whole slab a magnet. So that method ran without spin, and its energy includes rev-vdW-DF2's change with spin, of -0.16 eV."]}, "run_times": ["a search for a fragment's poses with the learned potential PET-MAD (77 atoms): 1,258 s on 16 vCPUs (AMD EPYC).", "a search for a step's saddles with the learned potential PET-MAD (77 atoms): 715 s on 16 vCPUs (Intel Xeon).", "rev-vdW-DF2 search for a saddle and its ends in our DFT code, with the learned potential PET-MAD choosing the steps, 2 runs (77 atoms): 747 to 1,518 s each on 16 vCPUs (AMD EPYC).", "rev-vdW-DF2 relaxation of a slab in our DFT code (64 atoms): 17 s on 16 vCPUs (AMD EPYC).", "rev-vdW-DF2 single point on a slab in our DFT code, with a search for lower electronic states, 4 runs (64 to 77 atoms): 11 to 380 s each on 16 vCPUs (AMD EPYC).", "r²SCAN+rVV10 single point on a slab in our DFT code, with a search for lower electronic states, 2 runs (64 to 77 atoms): 62 to 120 s each on 16 vCPUs (AMD EPYC).", "optB88-vdW single point on a slab in our DFT code, with a search for lower electronic states, 2 runs (64 to 77 atoms): 23 to 444 s each on 16 vCPUs (AMD EPYC, Intel Xeon).", "RPBE single point on a slab in our DFT code, with a search for lower electronic states, 2 runs (64 to 77 atoms): 15 to 986 s each on 16 vCPUs (AMD EPYC).", "searches for saddles and their ends with a learned potential, and not DFT (77 atoms): 22 s on one shared H100.", "rev-vdW-DF2 force constants of an adsorbate by finite differences in our DFT code, 3 runs (77 atoms): 448 to 906 s each on 16 vCPUs (AMD EPYC)."]}